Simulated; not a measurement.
{"material": "amorphous La₀.₇Sc₀.₃O₁.₀₉N₀.₂₇ on 4H-SiC", "family": "amorphous insulators on GaN and silicon carbide", "design": {"channel": "4H-SiC", "host": "La", "guest": "Sc", "share": 0.3, "nitrogen": 0.2}, "what": "one cell of amorphous La₀.₇Sc₀.₃O₁.₀₉N₀.₂₇", "formula": "La28Sc12N10O45", "method": "Quenched from the melt with the learned potential PET-MAD, which also gave the vibrations, and relaxed with its cell in r²SCAN (our DFT code). The gap with vibrations is from one snapshot, so its difference from the gap at rest is noisy. A gap is at Γ. It passes over one filled level for every 20 anions, and up to as many empty ones that are spread over fewer than ten atoms. The optical permittivity is from r²SCAN in VASP.", "check_against_measurements": {"summary": "Barriers for holes were compared with 18 photoemission values from three groups, mostly of simple oxides on GaN. A change of insulator within one group's values was 0.63 eV off, against 1.03 eV for predicting no change, but among the metal oxides alone it was hardly better than predicting no change. Barriers for electrons failed the same check (1.6 eV off, no better than no change), and oxynitrides, the interface's own dipole and the other properties are unchecked.", "properties": {"barrier for holes": {"bar": "missed, with an error in a change of 0.63 eV, where 0.5 was allowed and predicting no change gives 1.03", "least_change_taken_as_resolved": "0.65 eV"}}, "failed": {"barrier for electrons": "an error in a change of 1.63 eV, against a bar of 0.50 and 1.60 for predicting no change"}}, "known_limit": "Against 12 measured cases on GaN and SiC, ten of this method's conduction edges were within about 0.8 eV, as often high as low. MgO's was about 3 eV too low, and that of an oxide of Al and Ti 1.5 eV too high. So a change in the barrier for electrons between insulators was no better than predicting none.", "caveats": ["By our own rule, a cell is partly crystallised if its cations' strongest Bragg peak is over half a perfect crystal's. Glassy ones have 0.15 to 0.4 of it, and some lie between.", "The hybrid's gaps of these glasses can miss those of real films by about 2 eV either way. Silica's is 9.9 eV against a measured 8.9 (Afanas'ev and Stesmans, 2000), and MgO's barriers on GaN are 2.3 eV for holes and 0.1 for electrons, against a measured 1.2 and 2.8 (Supardan and colleagues, 2019)."], "quench_ps": 13.8, "partly_crystallised": false, "density_g_cm3": 5.664, "optical_permittivity_zz": 4.811, "gap_ev": {"r2scan": 2.755, "hse06": 3.54, "dielectric_dependent_pbe0": 3.96, "dielectric_dependent_pbe0_with_vibrations": 3.955}, "cations": {"La": {"anions_around": 6.464, "median_bond_angstrom": 2.488}, "Sc": {"anions_around": 5.417, "median_bond_angstrom": 2.138}}, "largest_force_left_ev_angstrom": 0.05, "structure_from_learned_potential": {"lattice_angstrom": [[11.587, 0.0, 0.0], [0.0, 11.587, 0.0], [0.0, 0.0, 11.587]], "sites_fractional": [["O", 0.2211, 0.9174, 0.4094], ["O", 0.1432, 0.9327, 0.9508], ["Sc", 0.0629, 0.3132, 0.045], ["La", 0.5626, 0.474, 0.963], ["La", 0.4988, 0.6702, 0.7264], ["N", 0.4582, 0.2963, 0.9639], ["Sc", 0.3055, 0.2492, 0.8571], ["Sc", 0.0127, 0.557, 0.5406], ["La", 0.8792, 0.181, 0.5295], ["La", 0.852, 0.425, 0.3005], ["La", 0.841, 0.9647, 0.245], ["La", 0.302, 0.6365, 0.0832], ["O", 0.0426, 0.5721, 0.7227], ["O", 0.6877, 0.2355, 0.5952], ["La", 0.7639, 0.6821, 0.1451], ["Sc", 0.0268, 0.653, 0.2859], ["Sc", 0.8502, 0.2151, 0.9345], ["O", 0.1454, 0.4269, 0.5605], ["O", 0.2223, 0.2189, 0.0155], ["O", 0.9282, 0.5684, 0.1613], ["N", 0.5276, 0.6159, 0.5024], ["La", 0.0376, 0.0307, 0.7979], ["La", 0.5948, 0.2327, 0.7814], ["O", 0.9051, 0.7764, 0.3076], ["O", 0.6199, 0.7336, 0.2672], ["La", 0.2423, 0.1038, 0.3584], ["O", 0.3659, 0.0677, 0.8772], ["O", 0.1293, 0.7325, 0.1706], ["Sc", 0.8441, 0.4526, 0.0132], ["N", 0.8194, 0.8665, 0.0709], ["N", 0.0576, 0.0218, 0.2186], ["La", 0.8491, 0.6653, 0.7632], ["La", 0.0418, 0.3344, 0.7165], ["La", 0.3385, 0.4264, 0.6203], ["Sc", 0.1556, 0.0621, 0.0672], ["O", 0.4052, 0.2521, 0.7085], ["La", 0.175, 0.7405, 0.7133], ["O", 0.3124, 0.6208, 0.6356], ["N", 0.067, 0.202, 0.4317], ["Sc", 0.213, 0.8689, 0.243], ["La", 0.6153, 0.043, 0.5163], ["La", 0.3475, 0.0461, 0.6717], ["La", 0.3509, 0.8671, 0.9228], ["O", 0.1338, 0.2922, 0.2224], ["O", 0.3529, 0.7521, 0.264], ["O", 0.536, 0.9087, 0.0116], ["O", 0.7043, 0.1126, 0.9476], ["O", 0.6813, 0.7478, 0.6967], ["O", 0.1079, 0.691, 0.4544], ["N", 0.8924, 0.2985, 0.1186], ["O", 0.5621, 0.4632, 0.7355], ["N", 0.3565, 0.8429, 0.729], ["O", 0.5575, 0.0473, 0.6964], ["La", 0.6824, 0.4356, 0.5597], ["La", 0.0047, 0.8627, 0.485], ["O", 0.6951, 0.4694, 0.1435], ["O", 0.4414, 0.656, 0.9304], ["La", 0.6976, 0.7385, 0.4784], ["O", 0.8216, 0.9806, 0.4814], ["N", 0.3086, 0.9904, 0.155], ["O", 0.1705, 0.6868, 0.9153], ["O", 0.32, 0.3561, 0.3944], ["Sc", 0.4654, 0.2622, 0.389], ["Sc", 0.1401, 0.3614, 0.3996], ["O", 0.8332, 0.1913, 0.3308], ["O", 0.01, 0.1435, 0.9774], ["O", 0.9007, 0.1786, 0.7565], ["O", 0.8978, 0.6965, 0.5658], ["O", 0.456, 0.2093, 0.2279], ["O", 0.2299, 0.4047, 0.7984], ["O", 0.0266, 0.4944, 0.3675], ["O", 0.1044, 0.9177, 0.6455], ["O", 0.527, 0.8754, 0.4443], ["O", 0.7789, 0.609, 0.9487], ["La", 0.008, 0.7987, 0.0119], ["La", 0.325, 0.3406, 0.1411], ["O", 0.1912, 0.47, 0.0476], ["O", 0.6487, 0.0428, 0.2353], ["N", 0.617, 0.346, 0.3719], ["La", 0.4713, 0.1045, 0.0432], ["O", 0.174, 0.1692, 0.7462], ["La", 0.7124, 0.9185, 0.9119], ["La", 0.3639, 0.7476, 0.4719], ["Sc", 0.1288, 0.5151, 0.8877], ["La", 0.6807, 0.2396, 0.2001], ["N", 0.9898, 0.4054, 0.9107], ["O", 0.7479, 0.5635, 0.3887], ["O", 0.8905, 0.4082, 0.5628], ["O", 0.4368, 0.5052, 0.139], ["La", 0.5509, 0.5386, 0.3071], ["O", 0.4195, 0.1176, 0.4745], ["O", 0.9174, 0.8401, 0.8343], ["Sc", 0.9963, 0.1873, 0.2591], ["La", 0.5109, 0.8916, 0.2324], ["O", 0.7354, 0.3511, 0.9164]]}, "structure_after_r2scan": {"lattice_angstrom": [[11.377, 0.459, -0.235], [0.459, 11.924, -0.08], [-0.235, -0.08, 11.453]], "sites_fractional": [["O", 0.2532, 0.9246, 0.405], ["O", 0.1582, 0.9329, 0.9267], ["Sc", 0.0733, 0.3186, 0.051], ["La", 0.5437, 0.4793, 0.9596], ["La", 0.5113, 0.6676, 0.7076], ["N", 0.4704, 0.2856, 0.9796], ["Sc", 0.3087, 0.2399, 0.8612], ["Sc", 0.0774, 0.5868, 0.5464], ["La", 0.847, 0.1936, 0.4881], ["La", 0.8553, 0.45, 0.2989], ["La", 0.8129, 0.9659, 0.2467], ["La", 0.2831, 0.6361, 0.0825], ["O", 0.0281, 0.5479, 0.7204], ["O", 0.6273, 0.2331, 0.5586], ["La", 0.7113, 0.719, 0.0947], ["Sc", 0.0162, 0.6649, 0.2778], ["Sc", 0.8611, 0.2395, 0.9354], ["O", 0.1445, 0.4182, 0.5606], ["O", 0.2362, 0.2139, 0.0226], ["O", 0.9017, 0.5897, 0.1595], ["N", 0.4735, 0.5738, 0.5145], ["La", 0.0261, 0.0458, 0.7909], ["La", 0.5946, 0.2379, 0.7944], ["O", 0.9002, 0.7865, 0.3333], ["O", 0.6299, 0.7427, 0.2788], ["La", 0.2676, 0.114, 0.3432], ["O", 0.3737, 0.059, 0.8778], ["O", 0.1228, 0.7417, 0.1738], ["Sc", 0.8393, 0.4741, 0.0149], ["N", 0.8263, 0.8667, 0.0717], ["N", 0.0782, 0.0127, 0.2028], ["La", 0.8727, 0.672, 0.7672], ["La", 0.025, 0.3387, 0.699], ["La", 0.3422, 0.4219, 0.6278], ["Sc", 0.1752, 0.0579, 0.0517], ["O", 0.4047, 0.2361, 0.7123], ["La", 0.1719, 0.7678, 0.7475], ["O", 0.2372, 0.6224, 0.623], ["N", 0.0442, 0.2116, 0.4185], ["Sc", 0.2115, 0.8762, 0.2406], ["La", 0.6229, 0.0227, 0.5586], ["La", 0.323, 0.0356, 0.6713], ["La", 0.3874, 0.8639, 0.9281], ["O", 0.1447, 0.2821, 0.2255], ["O", 0.3592, 0.7341, 0.267], ["O", 0.5777, 0.8763, 0.9866], ["O", 0.7256, 0.1368, 0.9831], ["O", 0.7075, 0.6534, 0.6528], ["O", 0.1284, 0.7114, 0.4213], ["N", 0.8995, 0.3202, 0.1253], ["O", 0.5339, 0.4574, 0.7446], ["N", 0.363, 0.8322, 0.7215], ["O", 0.6143, 0.0438, 0.7492], ["La", 0.6642, 0.4456, 0.5646], ["La", 0.0226, 0.8846, 0.4774], ["O", 0.6874, 0.4912, 0.1355], ["O", 0.4224, 0.6572, 0.9265], ["La", 0.7459, 0.7394, 0.4673], ["O", 0.8232, 0.9861, 0.4826], ["N", 0.3265, 0.9698, 0.1465], ["O", 0.1277, 0.6728, 0.9202], ["O", 0.3229, 0.3176, 0.4199], ["Sc", 0.4981, 0.2485, 0.4078], ["Sc", 0.1363, 0.3528, 0.3993], ["O", 0.8262, 0.1628, 0.2854], ["O", 0.0181, 0.1499, 0.9842], ["O", 0.8795, 0.1932, 0.761], ["O", 0.9588, 0.7302, 0.5847], ["O", 0.4376, 0.1858, 0.2454], ["O", 0.2319, 0.3963, 0.8057], ["O", 0.0344, 0.5131, 0.3725], ["O", 0.1265, 0.9394, 0.6451], ["O", 0.5647, 0.8474, 0.499], ["O", 0.7618, 0.6133, 0.9257], ["La", 0.0131, 0.8283, 0.0173], ["La", 0.3378, 0.3405, 0.15], ["O", 0.1828, 0.4649, 0.055], ["O", 0.617, 0.007, 0.2243], ["N", 0.6112, 0.3554, 0.3402], ["La", 0.4845, 0.0869, 0.0672], ["O", 0.1693, 0.1668, 0.7481], ["La", 0.7328, 0.9572, 0.9035], ["La", 0.3279, 0.7287, 0.4783], ["Sc", 0.1173, 0.5031, 0.8861], ["La", 0.6862, 0.2775, 0.1573], ["N", 0.9799, 0.4007, 0.91], ["O", 0.7331, 0.5589, 0.413], ["O", 0.861, 0.374, 0.5553], ["O", 0.4284, 0.5061, 0.1368], ["La", 0.5427, 0.5549, 0.3055], ["O", 0.4396, 0.0849, 0.4688], ["O", 0.918, 0.867, 0.8249], ["Sc", 0.9958, 0.1797, 0.2393], ["La", 0.4899, 0.8905, 0.3038], ["O", 0.7248, 0.363, 0.9323]]}, "run_times": ["r²SCAN and HSE06 on the channel's crystal in our DFT code (8 atoms): 8 s on 16 vCPUs (Intel Xeon).", "melt, quench and vibrations of the glass with PET-MAD, 6 runs (95 atoms): 594 to 1,835 s each on 4 vCPUs (AMD EPYC, Intel Xeon).", "r²SCAN relaxation of the glass in our DFT code, 6 runs (95 atoms): 384 to 1,148 s each on 16 vCPUs (Intel Xeon).", "levels of the glass in our DFT code, once with HSE06 and twice with dielectric-dependent PBE0, 6 runs (95 atoms): 436 to 797 s each on 16 vCPUs (Intel Xeon).", "melt and quench of the insulator on the channel with PET-MAD, 10 runs (271 atoms): 497 to 1,590 s each on 16 vCPUs (AMD EPYC, Intel Xeon).", "r²SCAN relaxation of the stack in our DFT code, 10 runs (367 atoms): 360 to 826 s each on 16 vCPUs (Intel Xeon)."]}